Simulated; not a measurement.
{"formula": "V12Al3Sn", "space_group": "Pmmm", "property": "relaxed structure and formation energy", "method": {"name": "r²SCAN", "program": "dft", "known_error": "On magnetic metals in our tests, it missed measured formation enthalpies by 0.08 eV per atom and volumes by 2% on average. Its competing phases and elements may have used any of our builds. Put on one zero, their energies agreed within 0.13 meV per atom in nine of ten, but about one magnetic run in fifty ended in another state."}, "notes": ["A learned potential took the relaxation's first steps, and DFT finished it. No distortion of lower symmetry was looked for, except any that an order of spins or orbitals brings, so the crystal may be unstable against one.", "The values with spin–orbit coupling rest on a further run, with no atom moved and the spins started along c. All the others leave it out.", "The hull is built from a list of measured and predicted phases of these elements, in the same method. Most of those were relaxed by a learned potential and then loosely by DFT, which in a few left the potential's cell as it was.", "In our tests the cohesive energies of 22 transition metals missed by 0.4 eV per atom on average, and a compound carries its elements' errors in proportion.", "The states at the Fermi level are averaged over about 0.1 eV.", "A label such as V1 counts that element's sites, in the structure's order.", "The formation energy is relative to bcc V, fcc Al and grey Sn.", "Our list of phases has no other structure of this formula, so none was compared.", "r²SCAN puts grey tin, the reference for Sn, about 0.1 eV per atom too far below white tin, the metal (against the real difference in Mehl et al., arXiv:2010.07168). So a metal's formation energy can be about 0.1 eV too high for each Sn atom, as our fit to measured intermetallics also finds, with a wide scatter. That changes its energy above the hull only where elemental Sn is a competing phase.", "r²SCAN can give a metal moments that are too large, or that the real one lacks, and can choose the wrong order."], "caution": "Some of these results are doubtful; see the notes after them.", "structure": {"cell": {"a": 4.873, "b": 4.867, "c": 9.644}, "sites": [["V", "2i", 0.2603, 0, 0], ["V", "2j", 0.2401, 0, 0.5], ["V", "2r", 0, 0.5, 0.1248], ["V", "2r", 0, 0.5, 0.3687], ["V", "4v", 0.5, 0.2397, 0.2419], ["Al", "1f", 0.5, 0.5, 0], ["Al", "2q", 0, 0, 0.2494], ["Sn", "1h", 0.5, 0.5, 0.5]], "relaxed_in": "r²SCAN", "before_relaxation": {"source": "a calculated one from the Alexandria database", "space_group": "Pmmm", "cell": {"a": 4.85, "b": 4.902, "c": 9.599}, "sites": [["V", "2i", 0.2663, 0, 0], ["V", "2j", 0.2352, 0, 0.5], ["V", "2r", 0, 0.5, 0.1237], ["V", "2r", 0, 0.5, 0.3633], ["V", "4v", 0.5, 0.239, 0.2402], ["Al", "1f", 0.5, 0.5, 0], ["Al", "2q", 0, 0, 0.2488], ["Sn", "1h", 0.5, 0.5, 0.5]]}}, "values": {"formation_energy_eV_per_atom": -0.16, "energy_above_hull_meV_per_atom": 86, "cohesive_energy_eV_per_atom": 4.54, "band_gap_eV": 0.0, "states_at_fermi_level_per_eV_per_atom": 1.04, "unenhanced_sommerfeld_coefficient_mJ_per_K2_per_mol_of_atoms": 2.45, "density_g_per_cm3": 5.89, "volume_Å3_per_atom": 14.29, "magnetic_order": "antiferromagnetic", "kind_of_order_is_decided_in_this_method": true, "net_moment_μB_per_formula_unit": 0.0, "formation_energy_with_spin_orbit_eV_per_atom": -0.16, "band_gap_with_spin_orbit_eV": 0.0, "states_at_fermi_level_with_spin_orbit_per_eV_per_atom": 1.04, "dimensions_of_bonding": 3, "is_polar": false, "nearest_neighbours_Å": {"V–V": 2.33, "V–Al": 2.65, "V–Sn": 2.74}, "neighbours": {"V1": "10 V (2 at 2.34 to 2.54 and 8 at 2.86 to 3.00 Å) and 4 Al (2 at 2.70 and 2 at 2.72 Å)", "V2 and V4": "10 V (2 at 2.34 to 2.53 and 8 at 2.98 to 3.03 Å), 2 Al at 2.69 Å and 2 Sn at 2.74 to 2.75 Å", "V3": "10 V (2 at 2.35 to 2.41 and 8 at 2.97 to 3.00 Å, the nearest two 180° apart) and 4 Al (2 at 2.71 and 2 at 2.72 Å)", "V5": "10 V (2 at 2.33 to 2.53 and 8 at 2.86 to 3.03 Å), 3 Al (1 at 2.65 and 2 at 2.70 Å) and 1 Sn at 2.79 Å", "Al1 and Al2": "12 V at 2.65 to 2.72 Å [distorted icosahedron]", "Sn": "12 V (4 at 2.74, 4 at 2.75 and 4 at 2.79 Å) [icosahedron]"}, "lowest_mixture_of_other_formulas": [{"formula": "V3Al", "space_group": "Fm-3m", "share_of_atoms": 0.75, "formation_energy_eV_per_atom": -0.278, "structure_is_from": "our own calculations"}, {"formula": "V3Sn", "space_group": "Pm-3n", "share_of_atoms": 0.25, "formation_energy_eV_per_atom": -0.147, "structure_is_from": "the Materials Project"}], "energy_above_that_mixture_meV_per_atom": 86}, "notes_on_the_results": {"notes": ["The relaxed crystal is itself among the listed phases, one from Alexandria.", "In its magnetic order, a distortion shifts atoms by up to 0.02 Å, which is averaged out in the structure that is given."]}, "run_times": {"relaxation_and_ground_state": ["The learned potential PET-OMat, first guess at the structure, which DFT may not use (16 atoms): 15 s on 4 vCPUs (AMD EPYC).", "r²SCAN single point (16 atoms, 48 k-points, spin-polarised): 3.3 min on 4 vCPUs (AMD EPYC).", "r²SCAN relaxation, 4 runs (spin-polarised): from 34 s (16 atoms, 180 k-points, 6 steps) to 4.1 min (32 atoms, 80 k-points, 13 steps) on 16 vCPUs (AMD EPYC), summing to 8.0 min.", "r²SCAN single point, 2 runs (16 atoms): 16 s (196 k-points, light settings) and 23 s (48 k-points, spin-polarised) on 4 vCPUs (AMD EPYC).", "r²SCAN single point, 55 runs (spin-polarised): from 11 s (16 atoms, 196 k-points, light settings) to 1.9 min (32 atoms, 192 k-points) on 16 vCPUs, summing to 41 min.", "r²SCAN single point with band energies (32 atoms, 192 k-points, bands at 120 k-points, spin-polarised): 3.4 min on 16 vCPUs (AMD EPYC).", "r²SCAN single point with density of states (32 atoms, 54 k-points, 432-point k-mesh for the density of states, spin-polarised): 63 s on 16 vCPUs (AMD EPYC).", "r²SCAN+SOC single point with density of states (32 atoms, 54 k-points, 432-point k-mesh for the density of states): 4.8 min on 16 vCPUs (AMD EPYC).", "Together these used 16 vCPU-hours."]}}